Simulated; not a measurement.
{"formula": "Ba2Mn3Sb2O2", "space_group": "I4/mmm", "property": "dilute substitutional solute", "of": {"solute": "Mg"}, "method": {"name": "r²SCAN supercell, relaxed in a fixed cell and corrected for its strain", "program": "dft", "known_error": "In pure non-magnetic metals, plain r²SCAN missed 22 measured heats of solution by 0.13 eV on average and up to 0.5, 32 changes of volume by 0.6 Å³ and up to 3.8, with transition metals' the worst, and 18 bindings with a vacancy by 0.07 eV and up to 0.2, and all three heats at saturation were 0.3 to 0.7 eV too high; no compound was checked; no magnet was checked in this functional."}, "notes": ["An element's sites are numbered in the order in which the structure lists them.", "The values leave out spin–orbit coupling.", "The remaining notes are on the crystal's structure and ground state.", "r²SCAN can give a metal moments that are too large, or that the real one lacks, and can choose the wrong order.", "r²SCAN's large moments on Mn made several metals' volumes over 5% too large in our tests."], "caution": "Some of these results are doubtful; see the notes after them.", "structure": {"cell": {"a": 4.337, "c": 20.983}, "sites": [["Ba", "4e", 0, 0, 0.4176], ["Mn", "2a", 0, 0, 0], ["Mn", "4d", 0, 0.5, 0.25], ["Sb", "4e", 0, 0, 0.1706], ["O", "4c", 0, 0.5, 0]], "relaxed_in": "r²SCAN", "starting_structure": "a calculated one from the Materials Project"}, "values": {"replaces": "Mn", "site": ["Mn", "2a", 0, 0, 0], "heat_of_solution_from_its_element_eV": -1.52, "chemical_potential_of_the_replaced_atom_for_that_heat_from_its_element_eV": -0.07, "heat_of_solution_at_saturation_eV": 0.68, "change_of_volume_Å3_per_solute_atom": 0.2}, "ground_state": {"method": "r²SCAN", "program": "dft", "energy_above_hull_meV_per_atom": 9, "magnetic_order": "antiferromagnetic"}, "notes_on_the_results": {"notes": ["One atom of Mg took the place of one of Mn or Ba or Sb or O in an antiferromagnetic supercell of 90 atoms that repeats every 9.7 Å, and the atoms were relaxed in the fixed cell. Each of six unlike sites was calculated.", "Its heat of solution on Mn1 is −1.52 eV, counted from hcp Mg (space group P6_3/mmc), so dissolving it gives off heat. That is for the growth of the host that favours the solute most, with a chemical potential, counted from the element at 0 K, of −0.07 eV for Mn, in equilibrium with solid Ba₂Mn₂Sb₂O from the Materials Project, solid MnO from our own calculations, solid Ba₂Mn₂O₅ from our own calculations and solid BaMn₂Sb₂ from the Materials Project. The heat would be −0.29 eV on Mn2, 0.03 eV on Ba, 2.12 eV on Sb, 4.01 eV on O and 4.07 eV on O, in the growth that favours each. So those differences needn't be site preferences. The Mg prefers the site of Mn1 to that of Ba by 1.55 eV where the host is grown poorest in Mn or Ba, and the site of Mn1 to that of Ba by 1.58 eV where it is poorest in Sb or O. At saturation the heat on Mn1 is 0.68 eV, with chemical potentials, counted from the elements at 0 K, of −2.12 eV for Mg and 0.00 eV for Mn, in equilibrium with solid MnO from our own calculations and solid MgO from the Materials Project. That heat depends on how stable solid MnO really is, for which only a predicted structure was used. The higher the heat at saturation, the less dissolves.", "With the Mg on Mn1, relaxing moves the nearest atoms: 4 O by 0.04 Å inwards. The Mg stays on the site, and as nearest neighbours has 4 O at 2.13 Å. By the cell's stress and the host's bulk modulus, each atom of Mg would hardly change the crystal's volume, by 0.2 Å³. The Mg itself has next to no moment. The cell has a net moment of 4.69 μB.", "On Mn2 the Mg would change the volume by +4.1 Å³, and has 4 Sb at 2.80 Å and 4 Mn at 3.11 Å. On Ba it would change the volume by −13.1 Å³, ends 0.82 Å off the site, and has 4 O at 2.14 Å. On Sb it would change the volume by −3.4 Å³, and has 5 Mn at 2.78 to 3.16 Å. On O it would change the volume by +32.8 Å³, ends 1.53 Å off the site, and has 1 O at 1.97 Å.", "No site between the atoms was calculated. Each cell was relaxed again after the Mg had been pushed 0.3 Å off its place, so that no symmetry could hold it. That lowered the cell's energy by 0.58 eV for the lone Mg on O and 0.90 eV for the lone Mg on O, and the results above are for those forms. A lower form may still have been missed. Zero-point motion and the entropy of vibrations are left out.", "Only the neutral solute was calculated. The host's bands only touch or overlap slightly, so the real crystal may have a gap, and a charged solute may then cost less.", "The remaining notes are on the crystal's structure and ground state.", "In its magnetic order, a distortion shifts atoms by up to 0.01 Å, which is averaged out in the structure that is given.", "The ground state's bands, in r²SCAN, touch or overlap only slightly, and that functional can close a real gap."]}, "run_times": {"this_property": ["Choice of a supercell: 2 s on 16 vCPUs (AMD EPYC).", "r²SCAN single point, 6 runs (spin-polarised): from 64 s (18 atoms, 450 k-points) to 14 min (90 atoms, 90 k-points) on 16 vCPUs (AMD EPYC), summing to 39 min.", "r²SCAN single point, 5 runs (90 atoms, 90 k-points, spin-polarised): 5.9 to 22 min each on 32 vCPUs, summing to 53 min.", "r²SCAN relaxation in a fixed cell, 20 runs (90 atoms, 9 k-points, spin-polarised): from 2.0 min (5 steps) to 12 min (15 steps) on 16 vCPUs, summing to 94 min.", "Together these used 64 vCPU-hours.", "Its runs, timed or not, include those on the perfect crystal, but not any shared ones behind its elements' energies and its competing phases."]}}